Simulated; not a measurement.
{"formula": "Cr3Rh4Ga", "space_group": "I4/mmm", "property": "electric field gradients and quadrupole couplings", "method": {"name": "r²SCAN", "program": "dft", "known_error": "In our tests on 74 crystals, none a known magnet or with a U, 83 quadrupole couplings lay typically 10% from the measured ones, but small ones can be far off, and in four salts with nearly degenerate d orbitals Fe's Mössbauer splittings were mostly 1.6 to 3 times too large."}, "notes": ["The gradients are for atoms at rest. Vzz is the tensor's principal value of largest size. A coupling is the size of eQVzz/h, for the isotope's tabulated quadrupole moment Q (Stone, IAEA, INDC(NDS)-0833, 2021). A site's number counts its element's sites in the structure's order.", "The gradients are those of the magnetic state, whose order, uneven filling of the orbitals or slight distortion can give a site a gradient or an asymmetry that the structure's symmetry forbids. Where it makes a site's atoms differ, the largest is given. An NQR line leaves out the hyperfine field of that order, which would split it.", "The remaining notes are on the crystal's structure and ground state.", "r²SCAN puts the magnetic metals Cr, Fe and Co too low in energy beside many of their compounds, so one that has been made can seem unstable, most of all where that element is among its competing phases.", "r²SCAN can give a metal moments that are too large, or that the real one lacks, and can choose the wrong order.", "r²SCAN's large moments on Cr made several metals' volumes over 5% too large in our tests."], "caution": "Some of these results are doubtful; see the notes after them.", "structure": {"cell": {"a": 3.93, "c": 14.105}, "sites": [["Cr", "2a", 0, 0, 0], ["Cr", "4e", 0, 0, 0.2521], ["Rh", "8g", 0, 0.5, 0.1235], ["Ga", "2b", 0, 0, 0.5]], "relaxed_in": "r²SCAN", "starting_structure": "a calculated one from the Alexandria database"}, "values": {"sites": {"Cr1": {"Vzz_1e21_V_per_m2": -0.19, "asymmetry": 0.0, "isotope": "53Cr", "quadrupole_coupling_size_MHz": 0.704, "highest_NQR_line_MHz": 0.352}, "Cr2": {"Vzz_1e21_V_per_m2": -1.12, "asymmetry": 0.0, "isotope": "53Cr", "quadrupole_coupling_size_MHz": 4.05, "highest_NQR_line_MHz": 2.03}, "Rh": {"Vzz_1e21_V_per_m2": 3.38, "asymmetry": 0.31}, "Ga": {"Vzz_1e21_V_per_m2": -0.49, "asymmetry": 0.0, "Vzz_axis": "along c", "isotope": "69Ga", "quadrupole_coupling_size_MHz": 2.04, "highest_NQR_line_MHz": 1.02}}}, "ground_state": {"method": "r²SCAN", "program": "dft", "energy_above_hull_meV_per_atom": 29, "magnetic_order": "antiferromagnetic"}, "notes_on_the_results": {"notes": ["By Löwdin's projections, Ga's p orbital along the axis of Vzz holds 0.84 electrons, and the two across it 0.83 each on average. These counts move charge from anions to cations, so they compare only between sites with like neighbours, and to about 0.03 electron. In our tests an imbalance of under 0.2 electron followed the gradient poorly.", "At Cr1, Cr2 and Rh, a coarser mesh of k-points may change the gradient by up to a quarter, or by 0.04 × 10²¹ V/m² where it is small."]}, "run_times": {"this_property": ["r²SCAN single point with electric field gradients, 2 runs (16 atoms, spin-polarised): 35 s (392 k-points) and 39 s (864 k-points) on 16 vCPUs (AMD EPYC).", "r²SCAN single point (16 atoms, 400 k-points, spin-polarised): 38 s on 16 vCPUs (AMD EPYC).", "Together these used 30 vCPU-minutes."]}}